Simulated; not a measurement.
{"step": "P(CH3)2* → PCH3* + CH3*", "face": "η₂-CuAl(001)", "about": "Part of a network of reactions for the thermal atomic layer deposition of CuAl on itself. The slab was cut from the crystal at rev-vdW-DF2's lattice (a = 12.064, b = 4.085, c = 6.914 Å), and is 11.3 Å thick, with its lowest 70% of atoms held and Al and Cu outermost. That cell is monoclinic, with β = 124.9°. In rev-vdW-DF2 it had the lowest surface energy of 43 endings of 6 low-index faces that aren't polar, each in its smallest cell, at chemical potentials midway between those of the film's equilibria with its two neighbouring solids. In rev-vdW-DF2's tests of this slab with Cl, CO and an adatom, a finer k-mesh than the energies' moved an energy of adsorption by up to 0.02 eV (1.6%), a wider cell (where the site was the same) by 0.01 eV (1.1%), and more held layers by 0.05 eV (3.6%), where the percentages are of those energies' mean size. The film is taken to be this form of the crystal, though it may grow in another, or be amorphous.", "method": "Plane-wave PAW DFT in our DFT code. rev-vdW-DF2 made the structures and vibrations, from starts that learned potentials proposed, and r²SCAN+rVV10, optB88-vdW and RPBE are single points on those structures. optB88-vdW is close kin to rev-vdW-DF2, so their agreement shows little, and RPBE has no dispersion, so it binds large fragments too weakly. A star marks what is adsorbed. Each fragment is alone in its cell on a clean face, where a film that grows is crowded and rough. Energies are electronic, with no zero-point energy unless they say so. The slab is Al60Cu55, with its lowest 80 atoms held, in a cell of 1.23 nm² by 27.5 Å, with a dipole correction. Its k-mesh is 2×2 shifted for structures and 3×3 shifted for energies, which are extrapolated from a Gaussian smearing of 0.2 eV. Each energy had a search for lower electronic states. rev-vdW-DF2's also tested for a magnet, and the other methods have spin only where it found one. Wavenumbers are with the slab held still, so by the reduced mass the stretch of a bond to one of its atoms is too low, by up to about half where that atom is much the lighter. Reactants and products are each at their lowest found, and apart, from runs that aren't among those timed here. Atoms count as bonded within 1.22 times the sum of their covalent radii plus 0.1 Å, and hollows of different stacking aren't told apart.", "search": "The learned potential PET-MAD began 18 scans and 40 guesses with the bonds half made, and refined the lowest, which it also tried at 24 other places. Another learned potential climbed from 32 copies of the lowest tops. DFT tried 3 of the lowest paths, and a lower one may exist. Moves between sites and conformers are taken to be faster than the step. One calculator jumped between all these structures, which is the likely cause of any warning on its trajectory's energy.", "known_errors": ["Against 15 barriers of small molecules on Ru, Rh, Ir and NiAl, derived from measurements (three are those of functionals that match molecular beams, one of them RPBE), the mean absolute error was 0.41 eV (46% of the mean size) in rev-vdW-DF2, 0.50 (55%) in r²SCAN+rVV10, 0.35 (39%) in optB88-vdW and 0.16 (18%) in RPBE. On average rev-vdW-DF2 put the 7 from the gas 0.56 eV (77%) too low, the 5 splittings on the surface 0.29 eV (31%) too low and the 3 recombinations 0.28 eV (22%) too high. In rev-vdW-DF2, 29 differences between them of over 0.2 eV (0.87 on average) were 58% off, and 86% had the right sign. So rev-vdW-DF2 missed our pass mark (0.2 eV and 25%, with differences under 50% off and 85% right in sign). RPBE met it. Trends between faces are barely tested. No measured case had a halogen, a precursor or a large ligand, or was on Mo or a silicide.", "A random 162 steps were searched again on PET-MAD alone, about three times as hard and from another seed. In rev-vdW-DF2 its top was over 0.1 eV lower (about 14% of a typical barrier) in 24, and that much higher in 11. Only 10 of the lower ones were converged saddles that lead to the products, and those were at most 0.5 eV lower.", "As a test of the program alone, VASP made r²SCAN+rVV10 single points on the same structures for 1099 steps of smaller fragments without spin. Its barriers differed from our DFT code's by a mean 0.004 eV (0.6% of their mean size), and by at most 0.03."], "outcome": "The top is a saddle that was converged on DFT's forces, with a negative curvature along its mode. DFT relaxations from its two sides gave the structures before and after it. Those could stop at 0.05 eV/Å, so either may be a shelf and no true minimum.", "top_above_the_reactants_eV": {"rev-vdW-DF2": 1.77, "r²SCAN+rVV10": 1.88, "optB88-vdW": 1.83, "RPBE": 1.84, "range": "0.11 eV, 6% of their mean size (0.11 eV without RPBE)"}, "reaction_energy_eV": {"rev-vdW-DF2": -0.13, "r²SCAN+rVV10": -0.11, "optB88-vdW": -0.16, "RPBE": -0.18, "range": "0.07 eV, 48% of their mean size (0.05 eV without RPBE)", "signs": "agree"}, "rates": {"about": "By transition-state theory, at kT/h over the highest in free energy of the top and the two sides, with no tunnelling, diffusion or count of equivalent paths. Where two fragments meet, a constant is per site, and is to be multiplied by both coverages. The adsorbate's atoms vibrate harmonically on a rigid slab, with imaginary modes and those under 50 cm⁻¹ raised to that, which understates the entropy of what is loosely bound.", "°C": [200, 300, 400], "forward": {"rev-vdW-DF2_zero_point_change_to_the_top_eV": -0.08, "rev-vdW-DF2_prefactor_over_the_top_at_300_°C_per_s": "9.3e+12", "log10_rate_constant_per_s": {"rev-vdW-DF2": [-5.1, -1.9, 0.4], "r²SCAN+rVV10": [-6.3, -2.9, -0.4], "optB88-vdW": [-5.8, -2.5, -0.1], "RPBE": [-5.9, -2.5, -0.2], "range": [1.2, 1.0, 0.8], "range_without_RPBE": [1.2, 1.0, 0.8]}}, "backward": {"rev-vdW-DF2_zero_point_change_to_the_top_eV": 0.0, "rev-vdW-DF2_prefactor_over_the_top_at_300_°C_per_s": "8.4e+11", "log10_rate_constant_per_s": {"rev-vdW-DF2": [-8.3, -4.7, -2.3], "r²SCAN+rVV10": [-9.2, -5.5, -2.9], "optB88-vdW": [-9.3, -5.6, -3.0], "RPBE": [-9.6, -5.8, -3.2], "range": [1.3, 1.1, 0.9], "range_without_RPBE": [1.0, 0.9, 0.7]}}}, "in_rev-vdW-DF2": {"apart": {"P(CH3)2*": "P to 2 Al", "CH3*": "C to 1 Al", "PCH3*": "P to 3 Al and 1 Cu"}, "along_the_path": {"before": {"eV_against_the_top_on_the_structures_mesh": -1.71, "parting_P5–C6_Å": 1.85, "bonded": "P to 2 Al"}, "top": {"eV_against_the_top_on_the_structures_mesh": 0.0, "parting_P5–C6_Å": 2.22, "bonded": "P to 3 Al and 1 Cu; C to 1 Al"}, "after": {"eV_against_the_top_on_the_structures_mesh": -1.42, "parting_P5–C6_Å": 3.25, "bonded": "P to 3 Al and 1 Cu; C to 1 Al"}}, "at_the_top": {"bonds_to_the_slab_Å": {"P5–Cu(s)": [2.44], "P5–Al(s)": [2.51, 2.58, 2.68], "C6–Al(s)": [2.37]}, "own_bonds_Å": {"C1–H2": 1.1, "C1–H3": 1.1, "C1–H4": 1.1, "C1–P5": 1.87, "P5–C6": 2.22, "C6–H7": 1.1, "C6–H8": 1.1, "C6–H9": 1.1}, "bader_charge_e": -1.03, "bader_charges_e": {"C1": -0.41, "H2": 0.03, "H3": 0.03, "H4": 0.02, "P5": -0.32, "C6": -0.44, "H7": 0.02, "H8": -0.0, "H9": 0.03}, "work_function_eV": {"clean": 4.09, "with_it": 3.71}, "d_band_centre_of_the_bonded_atoms_when_clean_eV": -3.45, "largest_move_of_a_slab_atom_Å": 0.53, "wavenumbers_cm-1": "341i 75 98 127 137 169 212 236 247 311 591 638 670 816 847 1123 1242 1360 1382 1399 1409 2914 2942 3001 3030 3039 3060", "structure_Å": "C1 0.00 0.00 3.25; H2 -0.04 -1.04 3.60; H3 -1.02 0.42 3.23; H4 0.63 0.59 3.93; P5 0.67 0.08 1.50; C6 2.54 -0.78 2.33; H7 2.24 -1.63 2.96; H8 3.50 -1.00 1.84; H9 2.72 0.12 2.93; Al(s) 1.69 2.04 0.17; Cu(s) -0.41 -1.56 0.05; Al(s) -1.50 0.72 0.05; Al(s) 2.09 -1.45 0.11"}}, "run_times": ["a search for a fragment's poses with the learned potential PET-MAD (124 atoms): 966 s on 16 vCPUs (Intel Xeon).", "a search for a step's saddles with the learned potential PET-MAD (124 atoms): 1,843 s on 16 vCPUs (Intel Xeon).", "rev-vdW-DF2 search for a saddle and its ends in our DFT code, with the learned potential PET-MAD choosing the steps (124 atoms): 1,023 s on 16 vCPUs (AMD EPYC).", "rev-vdW-DF2 relaxation of a slab in our DFT code (115 atoms): 109 s on 16 vCPUs (Intel Xeon).", "rev-vdW-DF2 single point on a slab in our DFT code, with a search for lower electronic states, 3 runs (115 to 124 atoms): 61 to 696 s each on 16 vCPUs (AMD EPYC, Intel Xeon).", "r²SCAN+rVV10 single point on a slab in our DFT code, with a search for lower electronic states, 2 runs (115 to 124 atoms): 165 to 171 s each on 16 vCPUs (AMD EPYC).", "optB88-vdW single point on a slab in our DFT code, with a search for lower electronic states, 2 runs (115 to 124 atoms): 67 to 266 s each on 16 vCPUs (AMD EPYC, Intel Xeon).", "RPBE single point on a slab in our DFT code, with a search for lower electronic states, 2 runs (115 to 124 atoms): 43 to 66 s each on 16 vCPUs (AMD EPYC).", "searches for saddles and their ends with a learned potential, and not DFT (124 atoms): 23 s on one shared H100.", "rev-vdW-DF2 force constants of an adsorbate by finite differences in our DFT code, 2 runs (124 atoms): 627 to 944 s each on 16 vCPUs (AMD EPYC, Intel Xeon)."]}